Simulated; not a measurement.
{"formula": "InAsSe3", "space_group": "Cmc2_1", "property": "self-trapping of a carrier as a small polaron", "of": {"carrier": "hole"}, "method": {"name": "r²SCAN+rVV10 supercell at one k-point, searched from several distortions in PBEsol, with the carrier's self-interaction avoided by taking its energy from an orbital of the distorted, neutral cell and its forces from a run with a twentieth of it", "program": "VASP 6.6.1, with our DFT code for the permittivities", "known_error": "In 34 cases in oxides and halides, of which only three were free holes, it agreed with measurement on whether a carrier traps itself."}, "notes": ["A starting distortion around a single atom was calculated for Se and As, and for no other element.", "Only a few of the crystal's bonds and sites were distorted, so a trap elsewhere isn't ruled out."], "caution": "The crystal's structure or ground state is in some doubt; see the notes after the results.", "values": {"trapping_energy_eV": 0.0}, "structure": {"cell": {"a": 3.855, "b": 19.414, "c": 6.598}, "sites": [["In", "4a", 0, 0.162, 0], ["As", "4a", 0, 0.3522, 0.0001], ["Se", "4a", 0, 0.0791, 0.3424], ["Se", "4a", 0, 0.2502, 0.6535], ["Se", "4a", 0, 0.4164, 0.3236]], "relaxed_in": "r²SCAN+rVV10", "starting_structure": "a calculated one from the Alexandria database"}, "ground_state": {"method": "r²SCAN+rVV10", "program": "our DFT code", "energy_above_hull_meV_per_atom": 4, "magnetic_order": "none"}, "notes_on_the_results": {"notes": ["The supercell has 50 atoms, and its images lie 10.1 Å apart. In that cell, at one mean-value k-point, away from Γ, VASP relaxed six starting distortions with PBEsol, in which none bound the hole, and then the likeliest of them with r²SCAN+rVV10. In r²SCAN+rVV10, at that k-point, the undistorted cell's highest filled orbital is 74% on Se, 21% on As and 5% on In, counting only what lies within spheres about the atoms.", "No self-trapped hole was found. From the likeliest starting structure it spread too far to count as localised in both functionals, even when the forces that it exerts on the atoms were artificially increased. So the trapping energy is given as 0. A large polaron, wider than the cell, isn't ruled out.", "The remaining notes are on the crystal's structure and ground state.", "The crystal's relaxation moved far from the starting structure.", "At its size, the gap in r²SCAN+rVV10 is typically 20 to 40% too narrow, by our tests, and can be under half the real one."]}, "run_times": {"this_property": ["Our DFT code, r²SCAN single point, 2 runs (10 atoms): 11 s (36 k-points) and 25 s (144 k-points) on 4 vCPUs (AMD EPYC).", "Our DFT code, r²SCAN single point with band energies, 3 runs (10 atoms, 36 k-points): from 12 s (bands at 35 k-points) to 18 s (bands at 66 k-points) on 4 vCPUs (AMD EPYC), summing to 42 s.", "Our DFT code, r²SCAN DFPT Γ-point phonons, permittivity and Born charges with their ground state (10 atoms, 135 k-points, 600-point k-mesh for the density and further k-points of its own for the field's response): 2.2 min on 16 vCPUs (Intel Xeon)."]}}